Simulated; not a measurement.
{"formula": "C6H8F12N4Ta2", "space_group": "P2_1/c", "property": "electric field gradients and quadrupole couplings", "method": {"name": "r²SCAN+rVV10", "program": "dft", "known_error": "In our tests on 74 crystals, 83 quadrupole couplings of various elements lay typically 10% from the measured ones, and within 25% four times in five, though small ones can be far off."}, "notes": ["The gradients are for atoms at rest. Vzz is the tensor's principal value of largest size. A coupling is the size of eQVzz/h, for the isotope's tabulated quadrupole moment Q (Stone, IAEA, INDC(NDS)-0833, 2021). A site's number counts its element's sites in the structure's order.", "Spin–orbit coupling is left out, which can move the gradients at and beside Ta. In our tests it moved some heavy elements' by next to nothing, and Bi's in Bi₂Se₃ by over half.", "Our tests had no ²H, and no ¹⁴N in a molecule. Where water or a CH₃, NH₃ or NH₄ group turns, a measured coupling is an average, and can be far smaller.", "The remaining notes are on the crystal's structure and ground state.", "In a crystal of molecules, the gap in r²SCAN+rVV10 was typically 35 to 45% narrower than by G₀W₀ in our tests."], "structure": {"cell": {"a": 5.031, "b": 13.674, "c": 10.668, "beta": 108.02}, "sites": [["Ta", "4e", 0.1688, 0.1908, 0.0497], ["C", "4e", 0.2804, 0.551, 0.1042], ["C", "4e", 0.413, 0.5703, 0.8361], ["C", "4e", 0.4695, 0.0044, 0.5617], ["N", "4e", 0.2859, 0.5181, 0.2226], ["N", "4e", 0.4722, 0.054, 0.7586], ["H", "4e", 0.1464, 0.611, 0.059], ["H", "4e", 0.1771, 0.5437, 0.2827], ["H", "4e", 0.2602, 0.6275, 0.8259], ["H", "4e", 0.4928, 0.5891, 0.6536], ["F", "4e", 0.0574, 0.1988, 0.6299], ["F", "4e", 0.0849, 0.1025, 0.1729], ["F", "4e", 0.2105, 0.676, 0.5601], ["F", "4e", 0.2379, 0.2257, 0.4224], ["F", "4e", 0.2734, 0.0791, 0.9664], ["F", "4e", 0.539, 0.2042, 0.163]], "relaxed_in": "r²SCAN+rVV10", "starting_structure": "a measured one from the Crystallography Open Database"}, "values": {"sites": {"Ta": {"Vzz_1e21_V_per_m2": 4.71, "asymmetry": 0.23, "isotope": "181Ta", "quadrupole_coupling_size_MHz": 361, "highest_NQR_line_MHz": 77.0}, "C1": {"Vzz_1e21_V_per_m2": -2.76, "asymmetry": 0.3}, "C2": {"Vzz_1e21_V_per_m2": -2.91, "asymmetry": 0.35}, "C3": {"Vzz_1e21_V_per_m2": 0.99, "asymmetry": 0.21}, "N1": {"Vzz_1e21_V_per_m2": 7.03, "asymmetry": 0.77, "Vzz_axis": "towards a neighbouring N", "isotope": "14N", "quadrupole_coupling_size_MHz": 3.48, "highest_NQR_line_MHz": 3.27}, "N2": {"Vzz_1e21_V_per_m2": 7.2, "asymmetry": 0.73, "Vzz_axis": "towards a neighbouring N", "isotope": "14N", "quadrupole_coupling_size_MHz": 3.56, "highest_NQR_line_MHz": 3.32}, "H1": {"Vzz_1e21_V_per_m2": 2.89, "asymmetry": 0.07, "isotope": "2H", "quadrupole_coupling_size_MHz": 0.199, "highest_NQR_line_MHz": 0.153}, "H2": {"Vzz_1e21_V_per_m2": 2.9, "asymmetry": 0.17, "isotope": "2H", "quadrupole_coupling_size_MHz": 0.2, "highest_NQR_line_MHz": 0.159}, "H3": {"Vzz_1e21_V_per_m2": 2.75, "asymmetry": 0.08, "isotope": "2H", "quadrupole_coupling_size_MHz": 0.19, "highest_NQR_line_MHz": 0.146}, "H4": {"Vzz_1e21_V_per_m2": 3.14, "asymmetry": 0.14, "isotope": "2H", "quadrupole_coupling_size_MHz": 0.217, "highest_NQR_line_MHz": 0.17}, "F1": {"Vzz_1e21_V_per_m2": 4.16, "asymmetry": 0.16}, "F2": {"Vzz_1e21_V_per_m2": 5.1, "asymmetry": 0.13}, "F3": {"Vzz_1e21_V_per_m2": 4.47, "asymmetry": 0.12}, "F4": {"Vzz_1e21_V_per_m2": 3.31, "asymmetry": 0.12}, "F5": {"Vzz_1e21_V_per_m2": 4.11, "asymmetry": 0.04}, "F6": {"Vzz_1e21_V_per_m2": 3.32, "asymmetry": 0.11}}}, "ground_state": {"method": "r²SCAN+rVV10", "program": "dft", "energy_above_hull_meV_per_atom": 92, "magnetic_order": "none"}, "notes_on_the_results": {"notes": ["By Löwdin's projections, N1's p orbital along the axis of Vzz holds 1.06 electrons, and the two across it 1.40 each on average; N2's p orbital along the axis of Vzz holds 1.05 electrons, and the two across it 1.39 each on average. These counts move charge from anions to cations, so they compare only between sites with like neighbours, and to about 0.03 electron. In our tests such counts followed large changes of a gradient, but not always those of about 10%.", "The remaining notes are on the crystal's structure and ground state.", "Its volume ends 7% smaller than in the measured structure from which it began. The calculation leaves out thermal and zero-point expansion."]}, "run_times": {"this_property": ["r²SCAN+rVV10 single point with electric field gradients (64 atoms, 60 k-points): 31 s on 16 vCPUs (Intel Xeon).", "r²SCAN+rVV10 single point (64 atoms, 60 k-points): 90 s on 16 vCPUs (Intel Xeon).", "Together these used 32 vCPU-minutes."]}}